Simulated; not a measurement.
{"formula": "BPO4", "space_group": "I-4", "property": "vacancy", "of": {"defect": "P vacancy", "charge": 0}, "method": {"name": "r²SCAN supercell, relaxed in a fixed cell", "program": "dft", "known_error": "In 25 pure metals the vacancy's energy was 0.3 eV from the measured one on average and up to 1.1 eV off, and five vacancies other than O's in compounds with a gap were 0.2 to 1.1 eV too low; no alloy or metallic compound was checked, and of magnetic compounds only two oxides, whose O vacancies were 0.3 and 0.9 eV too high."}, "notes": ["It is in a supercell of 96 atoms that repeats every 11.0 Å.", "In the compound the chemical potential of P is at most its element's, and wherever it is lower, the vacancy costs less by as much.", "Only the neutral defect was calculated, though in a crystal with a gap a charged one may cost less.", "The remaining notes are on the crystal's structure and ground state.", "The gap in r²SCAN is typically 20 to 30% too narrow, by our tests."], "structure": {"cell": {"a": 4.351, "c": 6.66}, "sites": [["B", "2a", 0, 0, 0], ["P", "2c", 0, 0.5, 0.25], ["O", "8g", 0.1387, 0.2414, 0.1231]], "relaxed_in": "r²SCAN", "starting_structure": "a measured one from the Crystallography Open Database"}, "values": {"formation_energy_with_its_atom_put_in_its_element_eV": 13.52, "the_same_with_no_atom_moved_eV": 16.24, "element_as": "black P (space group Cmce; measured enthalpies usually start from red P or else from white P, which lies higher)", "change_of_net_moment_muB": 1.0}, "ground_state": {"method": "r²SCAN", "program": "dft", "energy_above_hull_meV_per_atom": 0, "magnetic_order": "none"}, "notes_on_the_results": {"notes": ["Relaxing moves the nearest atoms: 4 O by between 0.90 Å inwards and 0.29 Å outwards. That counts only the distance from the site, and the whole move is up to 1.46 Å. The distances that shorten by 0.4 Å or more, to under 3.6 Å, are 2 O–O from 2.51 to 1.44 Å, 1 B–O from 3.45 to 2.39 Å, 1 B–O from 3.17 to 2.44 Å, 1 O–O from 3.19 to 2.69 Å, 1 B–O from 3.91 to 3.31 Å, 1 O–O from 4.35 to 3.12 Å and 2 more, which may include new bonds.", "The crystal's gap in r²SCAN is 8.26 eV, and the vacancy leaves 2.0 electrons in it, about 0.3 eV above the valence band, and 2.0 electrons in it, about 0.9 eV above the valence band, and 1.0 electrons in it, about 1.3 eV above the valence band, and 1.0 electrons in it, about 1.8 eV above the valence band, and 2.0 electrons in it, about 2.6 eV above the valence band, and 1.0 empty states in it, about 4.0 eV above the valence band, and 2.0 empty states in it, about 7.0 eV above the valence band, and 2.0 empty states in it, about 7.7 eV above the valence band. Further filled levels lie up to about 0.2 eV above the valence band.", "A learned potential (PET-OMat) gave DFT its first guess. It also pushed the atoms around this vacancy to look for other minima, and the lowest that it reached in that way led DFT to the form that counts. Such a search can miss a still lower one. Five further starting structures for DFT had a new bond or two between the vacancy's anions, or one anion moved into the empty site. Those gave no clearly lower form. Also relaxed: the same site from a starting structure with bonded anions, 0.03 eV higher (its largest move is O's 0.80 Å, its shortest new contact is O–O at 1.32 Å and its highest filled level lies about 2.2 eV above the valence band); the same site from the undistorted crystal, 0.12 eV higher (its largest move is O's 0.75 Å, its shortest new contact is O–O at 1.40 Å and its highest filled level lies about 2.3 eV above the valence band); the same site from a starting structure with bonded anions, 0.31 eV higher (its largest move is O's 1.61 Å, its shortest new contact is O–O at 1.40 Å and its highest filled level lies about 2.5 eV above the valence band); the same site from a starting structure with bonded anions, 0.97 eV higher."]}, "run_times": {"this_property": ["The learned potential PET-OMat, relaxations of a supercell with a vacancy (95 atoms, 1 defect position): 89 s on 16 vCPUs (AMD EPYC).", "r²SCAN relaxation in a fixed cell, 15 runs (2×2×2 k-mesh): from 11 s (95 atoms, 8 steps) to 98 s (95 atoms, spin-polarised, 15 steps) on 16 vCPUs, summing to 9.6 min.", "r²SCAN single point, 18 runs (95 atoms, spin-polarised): from 12 s (2×2×2 k-mesh) to 71 s (16 k-points) on 16 vCPUs, summing to 9.2 min.", "r²SCAN single point, 2 runs (6 atoms): 5 s (128 k-points) and 6 s (256 k-points) on 4 vCPUs (Intel Xeon).", "Together these used 5.4 vCPU-hours.", "Its runs, timed or not, include those on the perfect crystal, but not any shared ones behind its element's energy."]}}